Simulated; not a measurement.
{"formula": "LuPd", "space_group": "Pm-3m", "property": "relaxed structure and ground state", "method": {"name": "revPBE+D3", "program": "dft", "in_general": "The crystal is relaxed with density functional theory in a plane-wave PAW code, using revPBE+D3, with spin. That is revPBE, a GGA functional, with the D3(BJ) correction for dispersion forces. DFT starts from a learned potential's guess (PET-MAD or PET-OMat) where that lies near the starting structure, and from the starting structure too where the guess goes far. A few collinear magnetic orders are tried wherever a moment survives, and the relaxation keeps the starting symmetry unless such an order lowers it. All this is at 0 K, for perfectly ordered crystals, without zero-point energy, spin–orbit coupling or a Hubbard U."}, "structure": {"cell": {"a": 3.385}, "sites": [["Lu", "1a", 0, 0, 0], ["Pd", "1b", 0.5, 0.5, 0.5]], "relaxed_in": "revPBE+D3", "starting_structure": "a measured one from the Crystallography Open Database", "before_relaxation": {"space_group": "Pm-3m", "cell": {"a": 3.422}, "sites": [["Lu", "1a", 0, 0, 0], ["Pd", "1b", 0.5, 0.5, 0.5]]}}, "values": {"volume_Å3_per_atom": 19.4, "density_g_per_cm3": 12.04, "formation_energy_eV_per_atom": -0.879, "band_gap_eV": 0.0, "magnetic_order": "none"}, "measured": ["Measured at an unlisted temperature: a = 3.422 Å (Walter and Wohlleben, Physical Review B 35, 3576, 1987; COD 1523057). The relaxed volume is 3.2% smaller."], "notes_on_the_results": {"notes": ["Relaxed LuPd: space group Pm-3m, 2 atoms in the primitive cell, 19.40 Å³ per atom, 12.04 g/cm³", "Neighbours: Lu has 8 Pd at 2.93 Å and 6 Lu at 3.39 Å. Pd has 8 Lu at 2.93 Å and 6 Pd at 3.39 Å.", "Formation energy: −0.879 eV per atom, from hcp Lu (space group P6_3/mmc) and fcc Pd (space group Fm-3m).", "Magnetism: no moments. No lower state came from starting with parallel spins.", "Band gap (revPBE+D3): none, so it is a metal. The density of states at the Fermi level, averaged over about 0.1 eV, is 0.54 per eV per atom."]}, "run_times": {"this_calculation": ["revPBE+D3 single point, 4 runs (2 atoms): from 2 s (256 k-points, spin-polarised) to 3 s (1,372 k-points, spin-polarised, light settings) on 4 vCPUs (AMD EPYC), summing to 10 s.", "revPBE+D3 relaxation, 2 runs (2 atoms, 5 steps): 4 s (2,916 k-points) and 6 s (5,488 k-points) on 4 vCPUs (AMD EPYC).", "revPBE+D3 single point with band energies (2 atoms, 1,024 k-points, bands at 190 k-points): 4 s on 4 vCPUs (AMD EPYC).", "s-dftd3, D3 dispersion energies at several volumes (2 atoms): 2 s on 4 vCPUs (Intel Xeon).", "Together these used 1.7 vCPU-minutes."]}}